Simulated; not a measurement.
{"formula": "BaSiO3", "space_group": "R-3m", "property": "surface energy and band edges", "of": {"face": "(1 0 -1 1)", "terminations": ["half a plane of BaO, with Ba at 1.00 Å beneath it as cut", "half a plane of BaO, with Ba at 1.00 Å beneath it as cut"]}, "method": {"name": "r²SCAN on a slab", "program": "dft"}, "notes": ["The cut leaves half of one plane on each side, and a face that ends in a whole plane can have very different values.", "The cut breaks 34.2 Ba–O (2.78 to 2.88 Å) and 2.6 Si–O (1.86 Å) bonds per nm², for the two new faces together.", "The slab's two sides end in the same planes, but their atoms may lie differently, so its energy and stress are their means, and any pair of numbers has one for each.", "The slab is bare and stoichiometric. A learned potential (PET-OMat) chose its cut and starting positions, from which r²SCAN relaxed it, with its middle held.", "The remaining notes are on the crystal's structure and ground state.", "A real form can lie above another if it is made at high pressure or temperature. DFT can also misrank two forms, as r²SCAN puts rutile above anatase, and hcp Co above bcc.", "The gap in r²SCAN is typically 20 to 30% too narrow, by our tests."], "caution": "Some of these results are doubtful; see the notes after them.", "values": {"mean_surface_energy_J_per_m2": null, "ionisation_energy_eV": null, "electron_affinity_eV": null}, "structure": {"cell": {"a": 5.552, "c": 19.967}, "sites": [["Ba", "3a", 0, 0, 0], ["Ba", "6c", 0, 0, 0.2135], ["Si", "3b", 0, 0, 0.5], ["Si", "6c", 0, 0, 0.3806], ["O", "9e", 0.5, 0, 0], ["O", "18h", 0.1413, 0.8587, 0.5583]], "relaxed_in": "r²SCAN", "starting_structure": "a calculated one from the Materials Project", "slab": {"atoms": 150, "thickness_A": 23.4, "surface_cell": {"a": 7.39, "b": 10.78, "gamma": 107.3}}}, "ground_state": {"method": "r²SCAN", "program": "dft", "energy_above_hull_meV_per_atom": 256, "magnetic_order": "none"}, "notes_on_the_results": {"notes": ["More than 3.5 Å below the face, neighbouring atoms move 0.8 Å against each other as the slab relaxes, so it may no longer be a piece of this crystal. So its figures are unreliable, and none is given as a value.", "The remaining notes are on the crystal's structure and ground state.", "The crystal lies 256 meV per atom above another structure of this formula, one from the Materials Project in space group C2/c."], "on_the_method": {"known_error": "None applies, since it gives no value."}}, "run_times": {"this_property": ["The learned potential PET-OMat, first guess at the structure, which DFT may not use (15 atoms): 11 s on 4 vCPUs (AMD EPYC).", "The learned potential PET-OMat, screening and relaxations of candidate slabs (at most 128 atoms, 13 faces): 8.2 min on 16 vCPUs (AMD EPYC).", "r²SCAN single point, 3 runs (6 k-points, cell with vacuum): from 36 s (90 atoms) to 87 s (150 atoms) on 16 vCPUs (AMD EPYC), summing to 3.3 min.", "r²SCAN single point (30 atoms, 36 k-points): 17 s on 4 vCPUs (AMD EPYC).", "r²SCAN relaxation in a fixed cell, 2 runs (6 k-points, cell with vacuum): 78 s (90 atoms, 10 steps) and 3.7 min (150 atoms, 11 steps) on 16 vCPUs (AMD EPYC).", "r²SCAN single point with band energies (150 atoms, 6 k-points, bands at 17 k-points, cell with vacuum): 3.8 min on 16 vCPUs (AMD EPYC).", "r²SCAN single point with band energies, 2 runs (15 atoms, bands at 1 k-point): 7 s (50 k-points) and 7 s (36 k-points) on 4 vCPUs (AMD EPYC).", "HSE06 single point with band energies (15 atoms, 36 k-points, bands at 1 k-point): 9 s on 16 vCPUs (AMD EPYC).", "Together these used 5.5 vCPU-hours."]}}